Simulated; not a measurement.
{"formula": "Cu2BeGeS4", "space_group": "I-42m", "property": "lattice thermal conductivity", "of": {"temperature_K": 600}, "method": {"name": "the phonons' Boltzmann equation with three-phonon, four-phonon and isotope scattering, and wave-like tunnelling between branches, on forces from r²SCAN", "program": "The DFT code, phono3py 4.13 and FourPhonon 1.3, with our own scripts for the force constants", "known_error": "In our test of r²SCAN near 300 K on 7 crystals with such strongly damped phonons, it was typically a factor of 1.4 from the measured value, and mostly too low."}, "notes": ["The crystal is taken as perfectly ordered, and any mixing of its elements on one kind of site, as in a solid solution, would usually lower the conductivity, and greatly if their masses differ widely.", "The conductivity is a mean over directions, for the perfect lattice as it is at 0 K, whether or not that survives to this temperature.", "The force constants were fitted to the forces in 140 randomly displaced supercells, with Born charges found by perturbation theory with r²SCAN.", "The strongest bonds set the cubic forces' share, which says little of a loosely held atom.", "The carriers' medians are weighted by the heat that each mode carries, and that of the free path needn't be the product of the other two. These medians follow whichever modes still carry the heat, so more scattering can raise them.", "Branches are counted from the lowest at each wavevector.", "The phonons' mesh has 1,210 wavevectors, and a listed mode's share of the heat is that of all its equivalent wavevectors together. The modes nearest Γ also stand for the longer waves that the mesh misses, so their shares, and those of the lowest frequencies, depend on the mesh. The four-phonon rates are sampled at random, so the lifetime and share of a mode that is scattered mostly that way can be far off.", "Tunnelling between branches is in the conductivity, and is left out of the shares of the heat and of the medians.", "The grains' walls are taken to scatter every phonon. The values by axis within one grain have the bulk crystal's tunnelling.", "Wavevectors q are in the reciprocal axes of the conventional cell.", "The remaining notes are on the crystal's structure and ground state.", "r²SCAN puts Cu's and Ag's filled d levels too high, so such a compound's gap is typically 0.6 to 1.1 eV too narrow, and can close."], "caution": "Some of these results are doubtful; see the notes after them.", "values": {"conductivity_W_per_m_K": 4.0, "conductivity_by_axis_W_per_m_K": {"a": 4.1, "b": 4.1, "c": 3.7}, "isotopically_pure_conductivity_W_per_m_K": 4.0, "conductivity_in_100_nm_grains_W_per_m_K": 2.4, "conductivity_by_axis_within_one_100_nm_grain_W_per_m_K": {"a": 2.6, "b": 2.6, "c": 2.0}, "frequency_below_which_heat_is_carried_in_100_nm_grains_cm-1": {"50%": 62, "90%": 135}, "percent_of_heat_by_the_lowest_three_branches_in_100_nm_grains": 77, "lattice_thermal_diffusivity_mm2_per_s": 1.7, "isochoric_heat_capacity_MJ_per_m3_K": 2.32, "heat_carriers": {"median_free_path_nm": 54, "median_speed_km_per_s": 2.8, "median_lifetime_ps": 17, "percent_of_heat_capacity_that_carries_half_the_heat": 0.35}, "frequency_below_which_heat_is_carried_cm-1": {"50%": 44, "90%": 123}, "percent_of_heat_by_frequency_cm-1": {"0 to 40": 43, "40 to 60": 23, "60 to 80": 16, "80 to 100": 6, "100 to 120": 1, "120 to 140": 7, "over 140": 4}, "percent_of_heat_by_branch": {"1": 37, "2": 26, "3": 23, "4": 1, "5": 1, "6": 0, "7 to 24": 12}, "modes_that_carry_the_most_heat": [{"branch": 3, "at": "q = (1/11, 0, 0)", "equivalent_wavevectors": 4, "frequency_cm-1": 33, "speed_km_per_s": 5.3, "lifetime_ps": 44, "percent_of_heat": 6.0}, {"branch": 1, "at": "q = (1/11, 0, 0)", "equivalent_wavevectors": 4, "frequency_cm-1": 21, "speed_km_per_s": 3.5, "lifetime_ps": 88, "percent_of_heat": 5.3}, {"branch": 1, "at": "q = (1/11, 0, 1/5)", "equivalent_wavevectors": 8, "frequency_cm-1": 23, "speed_km_per_s": 2.6, "lifetime_ps": 91, "percent_of_heat": 5.2}, {"branch": 3, "at": "q = (0, 0, 1/5)", "equivalent_wavevectors": 2, "frequency_cm-1": 36, "speed_km_per_s": 5.6, "lifetime_ps": 46, "percent_of_heat": 3.7}, {"branch": 1, "at": "q = (1/11, 1/11, 0)", "equivalent_wavevectors": 4, "frequency_cm-1": 21, "speed_km_per_s": 2.4, "lifetime_ps": 130, "percent_of_heat": 3.1}, {"branch": 3, "at": "q = (1/11, 0, 1/5)", "equivalent_wavevectors": 8, "frequency_cm-1": 52, "speed_km_per_s": 5.6, "lifetime_ps": 11, "percent_of_heat": 3.0}, {"branch": 2, "at": "q = (1/11, 0, 0)", "equivalent_wavevectors": 4, "frequency_cm-1": 22, "speed_km_per_s": 3.5, "lifetime_ps": 47, "percent_of_heat": 2.8}, {"branch": 1, "at": "q = (1/11, 1/11, 1/5)", "equivalent_wavevectors": 8, "frequency_cm-1": 30, "speed_km_per_s": 2.8, "lifetime_ps": 47, "percent_of_heat": 2.7}], "heat_capacity_weighted_anharmonic_linewidth_percent_of_frequency": 4.8, "cubic_forces_at_classical_thermal_displacements_percent_of_harmonic": 26, "four_phonon_percent_of_heat_carrying_phonons_scattering": 21, "tunnelling_percent_of_conductivity": 6}, "structure": {"cell": {"a": 5.072, "c": 10.663}, "sites": [["Cu", "4d", 0, 0.5, 0.25], ["Be", "2a", 0, 0, 0], ["Ge", "2b", 0, 0, 0.5], ["S", "8i", 0.2398, 0.2398, 0.1198]], "relaxed_in": "r²SCAN", "starting_structure": "a calculated one, made by putting other elements into a structure from the Materials Project or the Crystallography Open Database and relaxing it with the learned potential PET-OMat"}, "ground_state": {"method": "r²SCAN", "program": "dft", "energy_above_hull_meV_per_atom": 26, "magnetic_order": "none"}, "notes_on_the_results": {"notes": ["The conductivity would be 27% higher without four-phonon scattering, and unchanged in the relaxation-time approximation.", "Our own correction for the longest sound waves, which phono3py's mesh samples poorly, gives 17% of the conductivity.", "Tunnelling isn't calculated again for the mean values without four-phonon scattering, with one isotope of each element and in grains, but is held at 0.22 W/(m K).", "By the fitted force constants, the lowest optical mode at Γ is 105 cm⁻¹, moving the atoms mostly along c, with 89% of its kinetic energy on Cu and 11% on S; and the lowest mode of the waves that double the cell, at q = (1/2, 1/2, 0), is 68 cm⁻¹, moving the atoms mostly perpendicular to c, with 80% of its kinetic energy on Cu and 20% on S.", "At 600 K its phonons are strongly damped. Heat then also shifts their frequencies, which is left out, and can change the value by a third or more.", "A separate calculation of its harmonic spectrum, by frozen waves, found no imaginary mode at its own wavevectors."]}, "run_times": {"this_property": ["Drawing of randomly displaced supercells: 1 s on 4 vCPUs (AMD EPYC).", "r²SCAN single point, 64 runs: from 8 s (24 atoms, 32 k-points) to 18 s (40 atoms, 24 k-points) on 16 vCPUs (AMD EPYC), summing to 12 min.", "r²SCAN single point, 80 runs: from 12 s (24 atoms, 18 k-points) to 28 s (32 atoms, 16 k-points) on 4 vCPUs (AMD EPYC), summing to 26 min.", "r²SCAN DFPT permittivity and Born charges with their ground state (8 atoms, 288 k-points, further k-points of its own for the field's response): 19 s on 16 vCPUs (AMD EPYC).", "phono3py and FourPhonon, phonon Boltzmann transport with three-phonon scattering and randomly sampled four-phonon processes, after a fit of force constants to given forces (8 atoms, 1,210 three-phonon q-points): 2.7 min on 16 vCPUs (AMD EPYC).", "Together these used 5.7 vCPU-hours."]}}